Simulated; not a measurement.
{"formula": "CaCrH5", "space_group": "Pnma", "property": "magnetic ordering temperature, exchange couplings and magnons", "method": {"name": "r²SCAN fit to collinear orders' energies, with a classical Monte Carlo", "program": "The DFT code and UppASD 6.0.2", "known_error": "On insulators in our tests, it came within a quarter of the measured ordering temperature for 8 of 17, and was mostly too high."}, "notes": ["The couplings are from the energies of collinear orders, with the relaxed crystal held. 19 runs were made, in cells of up to 56 atoms. The k-meshes have 40 to 80 points.", "The Curie–Weiss temperature is much rougher than an ordering temperature, and can have the wrong sign where couplings compete.", "A coupling's neighbours are the number of such pairs that an atom of its first site has, on average.", "With the same couplings, quantum spins S would have mean-field and Curie–Weiss temperatures (S + 1)/S times as large as these classical ones.", "For Cr, Mn, Fe and Ni, r²SCAN's couplings are about 1.2 to 2.2 times too strong (judging by Alaei et al., arXiv:2504.15764). Classical spins order too low, which partly hides that in the temperature.", "The remaining notes are on the crystal's structure and ground state.", "r²SCAN can choose the wrong magnetic order, or give one to a crystal that really has none."], "caution": "Some of these results are doubtful; see the notes after them.", "values": {"neel_temperature_K": 240, "mean_field_temperature_K": 607, "curie_weiss_temperature_K": 428, "model_keeps_the_order": true, "magnon_bandwidth_meV": 159, "fastest_magnon_speed_km_per_s": 17, "mean_spins_with_what_they_induce_μB": {"Cr": 2.9}, "chief_couplings": [{"pair": "Cr–Cr", "distance_Å": 2.89, "neighbours": 2, "spins": "parallel", "J_meV": 50.7}, {"pair": "Cr–Cr", "distance_Å": 4.45, "neighbours": 2, "spins": "parallel", "J_meV": 15.8}, {"pair": "Cr–Cr", "distance_Å": 4.72, "neighbours": 2, "spins": "opposed", "J_meV": -4.2}, {"pair": "Cr–Cr", "distance_Å": 5.09, "neighbours": 2, "spins": "half opposed", "J_meV": -0.7}, {"pair": "Cr–Cr", "distance_Å": 5.53, "neighbours": 4, "spins": "opposed", "J_meV": -3.9}, {"pair": "Cr–Cr", "distance_Å": 6.37, "neighbours": 4, "spins": "half opposed", "J_meV": 0.8}]}, "structure": {"cell": {"a": 4.446, "b": 4.719, "c": 11.822}, "sites": [["Ca", "4c", 0.2366, 0.25, 0.0985], ["Cr", "4c", 0.221, 0.25, 0.8281], ["H", "4c", 0.4118, 0.25, 0.5924], ["H", "8d", 0.0004, 0.5201, 0.2523], ["H", "8d", 0.1928, 0.4988, 0.4258]], "relaxed_in": "r²SCAN", "starting_structure": "a guess, made by putting other elements into another crystal's structure, and relaxing or resizing it with learned potentials"}, "ground_state": {"method": "r²SCAN", "program": "dft", "energy_above_hull_meV_per_atom": 0, "magnetic_order": "antiferromagnetic"}, "notes_on_the_results": {"notes": ["They are fitted to E = −Σ J e·e over pairs of unit vectors, so a positive J favours parallel spins. There are 7 couplings, out to 6.4 Å, which take in those of longer bonds. Of the couplings, 1 is too small to tell from none, and taken as none. The fit misses the energies by 1.00 meV per spin, where those energies span 120 meV per spin.", "All of one atom's couplings add up to: Cr +157 meV. In such a sum each counts as positive where it favours this order. In the model, parallel spins lie 23 meV per spin above this order, with the structure held.", "In the model this order is stable against every small turn, so no spiral, canting or other order lies lower.", "In one direction its order has next to no stiffness, since its layers or chains are hardly coupled or since couplings cancel, and a lone layer or chain of such spins never quite orders. So the Monte Carlo's figure is only an estimate: the temperature at which the order spreads across the finite sample that was simulated, or across one of its layers. Whether and where the real crystal orders would depend on its anisotropy and on quantum fluctuations, which are left out.", "The magnons are from linear spin-wave theory without anisotropy. The long waves' speed in the slowest direction couldn't be settled.", "The remaining notes are on the crystal's structure and ground state.", "Calculated moments can open a gap as narrow as this crystal's in one that is really a metal, as r²SCAN's do in TaSe₂, though a real gap may also be wider."]}, "run_times": {"this_property": ["r²SCAN single point, 19 runs (spin-polarised): from 9 s (28 atoms, 80 k-points) to 65 s (56 atoms, 48 k-points) on 16 vCPUs (Intel Xeon), summing to 7.2 min.", "UppASD, classical Heisenberg Monte Carlo temperature scan with the model's ground state and spin waves (8 spins and 64 couplings per cell, supercells of some thousands of spins): 37 s on 16 vCPUs (AMD EPYC).", "Together these used 2.1 vCPU-hours."]}}